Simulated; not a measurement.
{"formula": "Gd2Ge2O7", "space_group": "P1", "property": "effective masses", "method": {"name": "r²SCAN without spin–orbit coupling or phonons, as the bare bands' conductivity masses, averaged over each edge's carriers at 300 K", "program": "The DFT code and BoltzTraP2 26.3.1", "known_error": "We have no test on magnets or on bands as narrow as its holes', whose masses depend strongly on the functional, and whose real carriers often hop as small polarons."}, "notes": ["A carrier's mass is the harmonic mean over directions.", "The distance to the next band is the least at one k-point, among the states within 0.1 eV of the edge.", "A density-of-states mass is that of one band with both spins which would hold as many carriers.", "Spin–orbit coupling on its heavy atoms can change the masses markedly.", "The moments are held in their order, which a real crystal may have lost at 300 K. Another order, even of nearly the same energy, can halve or double a heavy mass.", "Coordinates of k are in the reciprocal axes of the conventional cell.", "The remaining notes are on the crystal's structure and ground state.", "A crystal with this formula and space group has been made, but this one began from another, predicted structure, and needn't have the same arrangement of atoms.", "The gap in r²SCAN is typically 20 to 30% too narrow, by our tests.", "r²SCAN can choose the wrong magnetic order, or give one to a crystal that really has none."], "caution": "Some of these results are doubtful; see the notes after them.", "structure": {"cell": {"a": 6.749, "b": 6.846, "c": 6.899, "alpha": 64.54, "beta": 86.8, "gamma": 87.49}, "sites": [["Gd", "1a", 0, 0, 0], ["Gd", "1a", 0.0619, 0.5107, 0.4908], ["Gd", "1a", 0.3028, 0.9784, 0.4982], ["Gd", "1a", 0.5803, 0.4293, 0.8476], ["Ge", "1a", 0.1137, 0.4714, 0.9784], ["Ge", "1a", 0.4708, 0.8707, 0.0381], ["Ge", "1a", 0.5661, 0.4263, 0.353], ["Ge", "1a", 0.8062, 0.9903, 0.5044], ["O", "1a", 0.0229, 0.6132, 0.1231], ["O", "1a", 0.2539, 0.6055, 0.7328], ["O", "1a", 0.2586, 0.2361, 0.1087], ["O", "1a", 0.2902, 0.9591, 0.8509], ["O", "1a", 0.3412, 0.3245, 0.4805], ["O", "1a", 0.3596, 0.7835, 0.2957], ["O", "1a", 0.5656, 0.6052, 0.0761], ["O", "1a", 0.62, 0.8194, 0.6553], ["O", "1a", 0.6606, 0.054, 0.9663], ["O", "1a", 0.6686, 0.2043, 0.3033], ["O", "1a", 0.7151, 0.4824, 0.5148], ["O", "1a", 0.9253, 0.3816, 0.8667], ["O", "1a", 0.9734, 0.8768, 0.373], ["O", "1a", 0.978, 0.0956, 0.6153]], "relaxed_in": "r²SCAN", "starting_structure": "a calculated one from the Open Quantum Materials Database"}, "values": {"electron_mass_mₑ": 2.9, "electron_masses_by_direction_mₑ": {"at 22° from [1−11]": 2.6, "at 19° from [111]": 2.9, "at 13° from [10−1]": 3.3}, "electron_density_of_states_mass_mₑ": 1.3, "effective_density_of_conduction_states_at_300_K_per_cm3": 3.8e+19, "conduction_bottom_at": "Γ", "distance_to_the_next_conduction_band_of_its_spin_eV": 0.04, "distance_to_the_conduction_bottom_of_the_other_spin_eV": 0.01, "hole_mass_mₑ": 7.4, "hole_masses_by_direction_mₑ": {"at 13° from c": 4.3, "at 9° from the normal to the ac plane": 8.3, "at 10° from a": 19}, "hole_density_of_states_mass_mₑ": 6.1, "effective_density_of_valence_states_at_300_K_per_cm3": 3.8e+20, "valence_top_at": "zone-boundary point k = (0, 0.5, 0.5)", "distance_to_the_next_valence_band_of_its_spin_eV": 0.01, "distance_to_the_valence_top_of_the_other_spin_eV": 0.04}, "ground_state": {"method": "r²SCAN", "program": "dft", "energy_above_hull_meV_per_atom": 15, "magnetic_order": "ferrimagnetic", "kind_of_order_is_decided_in_this_method": false}, "notes_on_the_results": {"notes": ["The conduction bottom may be gadolinium's empty 4f level, as it chiefly was in 13 of the 29 crystals with Gd and a gap over 4 eV whose edges we analysed. The electrons' masses then depend strongly on where that level falls, and in one repeat a second code's was nearly three times as heavy.", "The remaining notes are on the crystal's structure and ground state.", "The crystal lies 15 meV per atom above another structure of this formula, one from OQMD in space group P4_12_12.", "The magnetic order is undecided, since the lowest states are too close to rank with confidence. Its opposed Gd moments are equal, as in an antiferromagnet, and it counts as ferrimagnetic only because no symmetry relates their sites."]}, "run_times": {"this_property": ["r²SCAN single point with band energies, 6 runs (22 atoms, 180 k-points, spin-polarised): from 67 s (bands at 1 k-point) to 3.3 min (bands at 320 k-points) on 16 vCPUs (AMD EPYC), summing to 14 min.", "BoltzTraP2, band interpolation and Boltzmann transport (22 atoms, 24 bands, 620 irreducible k-points): 17 s on 4 vCPUs (AMD EPYC).", "Together these used 3.7 vCPU-hours."]}}